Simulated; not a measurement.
{"formula": "Au5Si", "space_group": "P1", "property": "Mössbauer parameters", "of": {"nucleus": "197Au"}, "method": {"name": "r²SCAN", "program": "dft", "known_error": "Those of linear gold(I) were 11 to 38% too small, and those of square-planar gold(III) up to 1.9 mm/s off, most of all where the measured one is near zero."}, "notes": ["Spin–orbit coupling is left out, which can move the gradients at and beside Au. In our tests it moved some heavy elements' by next to nothing, and Bi's in Bi₂Se₃ by over half.", "Where the asymmetry is near 1, the signs and Vzz's axis say little."], "values": {"sites": {"Au1": {"isomer_shift_mm_per_s": null, "quadrupole_splitting_mm_per_s": 1.87, "Vzz_1e21_V_per_m2": 16.0, "asymmetry": 0.81, "Vzz_axis": "at 67° to its shortest bond (to Si)"}, "Au2": {"isomer_shift_mm_per_s": null, "quadrupole_splitting_mm_per_s": -1.52, "Vzz_1e21_V_per_m2": -13.3, "asymmetry": 0.68, "Vzz_axis": "at 29° to its shortest bond (to Si)"}, "Au3": {"isomer_shift_mm_per_s": null, "quadrupole_splitting_mm_per_s": -1.66, "Vzz_1e21_V_per_m2": -15.5, "asymmetry": 0.25, "Vzz_axis": "at 72° to its shortest bond (to Si)"}, "Au4": {"isomer_shift_mm_per_s": null, "quadrupole_splitting_mm_per_s": 1.49, "Vzz_1e21_V_per_m2": 13.2, "asymmetry": 0.63, "Vzz_axis": "along b"}, "Au5": {"isomer_shift_mm_per_s": null, "quadrupole_splitting_mm_per_s": 2.12, "Vzz_1e21_V_per_m2": 17.9, "asymmetry": 0.86, "Vzz_axis": "at 69° to its shortest bond (to Si)"}}}, "structure": {"cell": {"a": 4.881, "b": 5.032, "c": 5.466, "alpha": 62.2, "beta": 84.56, "gamma": 70.17}, "sites": [["Au", "1a", 0, 0, 0], ["Au", "1a", 0.0128, 0.6282, 0.5904], ["Au", "1a", 0.3622, 0.2642, 0.1109], ["Au", "1a", 0.5212, 0.104, 0.6558], ["Au", "1a", 0.6447, 0.6161, 0.1954], ["Si", "1a", 0.0335, 0.1393, 0.4956]], "relaxed_in": "r²SCAN", "starting_structure": "a calculated one from the Alexandria database"}, "ground_state": {"method": "r²SCAN", "program": "dft", "energy_above_hull_meV_per_atom": 51, "magnetic_order": "none"}, "notes_on_the_results": {"notes": ["The parameters are for atoms at rest. Velocities are for the γ ray of 77.3 keV. The splitting has the sign of eQVzz, for the ground level's tabulated quadrupole moment Q of +547 mb (Stone, IAEA, INDC(NDS)-0833, 2021). A site's number counts its element's sites in the structure's order.", "At Au1 the isomer shift comes out as +0.34 mm/s.", "At Au2 the isomer shift comes out as +1.72 mm/s.", "At Au3 the isomer shift comes out as +0.66 mm/s.", "At Au4 the isomer shift comes out as +0.85 mm/s.", "At Au5 the isomer shift comes out as +1.64 mm/s.", "By Löwdin's projections in the DFT code, Au1's d orbitals hold 9.71 electrons, and dxy + dx²−y² − (dxz + dyz)/2 − dz² is −0.06, with z along the axis of Vzz; Au3's d orbitals hold 9.73 electrons, and dxy + dx²−y² − (dxz + dyz)/2 − dz² is +0.02, with z along the axis of Vzz; Au5's d orbitals hold 9.71 electrons, and dxy + dx²−y² − (dxz + dyz)/2 − dz² is −0.08, with z along the axis of Vzz. These counts move charge from anions to cations, so they compare only between sites with like neighbours, and to about 0.03 electron. A positive imbalance makes Vzz more positive, but uneven p orbitals, which aren't counted, often outweigh it.", "The isomer shift is against a source in Pt, from the density at the nucleus by a straight line that is fitted to the measured shifts of 12 sites. It misses those by nearly a fifth of their range, so the shift isn't given as a value."]}, "run_times": {"this_property": ["r²SCAN single point with electric field gradients (6 atoms, 3,808 k-points): 3.0 min on 16 vCPUs (Intel Xeon).", "r²SCAN single point with electric field gradients on a coarser k-mesh as a check (6 atoms, 1,859 k-points): 44 s on 16 vCPUs (Intel Xeon).", "r²SCAN single point (6 atoms, 810 k-points): 30 s on 16 vCPUs (AMD EPYC).", "Together these used 67 vCPU-minutes."]}}